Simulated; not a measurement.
{"film": "amorphous WO₃", "gas": "Ar", "method": "Plane-wave PAW DFT in VASP 6.6.1, at Γ, in fixed periodic cells with one neutral molecule or atom of the gas. The learned potential PET-MAD-S 1.6, with D3, proposed the sites and paths, and chose the optimiser's steps. Any structure here was then relaxed on r²SCAN+rVV10's own forces, with a cutoff of 400 eV and VASP's standard PAW datasets for most non-metals. Those settings also gave the vibrations, and leave multiple bonds such as N₂'s about 1% too long. Energies are single points at those structures, with more accurate datasets and a cutoff of 600 eV, in r²SCAN+rVV10, rev-vdW-DF2, PBE0-D3(BJ) and r²SCAN. The last lacks long-range dispersion, and any of them may prefer another site or path than the first's. Spin is assumed to be absent. Energies have no zero-point or thermal term, unless they say so.", "cells": "The film is modelled by 6 periodic cells, with no surface, which were chosen from 7 for a low energy and a wide gap. First the learned potential PET-MAD-S 1.6 quenched them from the melt at a median of about 70 K/ps, with springs to keep hot anions from pairing. r²SCAN, in an earlier build of our DFT code, then aged each by keeping whichever of over 100 local disturbances lowered it, and r²SCAN+rVV10 relaxed it to zero stress. The cells that are wide enough to use are open ones, with large voids and many terminal O. This case tried 3 of them, with their atoms relaxed again in VASP.", "check_against_measurements": "This case has no verdict of its own. r²SCAN+rVV10's medians, with zero-point energy, were compared with measurements by marks that were set beforehand. For He, Ne, H₂, O₂, Ar and N₂ in plain, melt-quenched amorphous SiO₂ they're 0.07 eV from silica glass's heats of solution on average, and five bind too strongly. That passes the mark of 0.1 eV, but is 64% of their mean size, so it shows little more than that they're small. SiO₂ of ordinary density that was built by bond switching does the same.", "known_errors": "These are in r²SCAN+rVV10, with percentages of the values' mean size. A case's cells scatter by 0.12 eV (33%) on average, as a standard deviation, so a median of five is itself rough. In cells of 22 films, nearly all of light elements, eight k-points, relaxing at the final settings, or single points in a second code (our DFT code) each moved the value by at most 0.006 eV (under 2%) on average, as did eight copies of the cell with one molecule, in the learned potential. A harder search from another seed found a site more than 0.05 eV lower in 1 of 30 cells, by 0.38 eV (57% of that one).", "film_alone": {"atoms_in_a_cell": {"O": 81, "W": 27}, "density_g_per_cm3": 4.88, "median_gap_at_Γ_eV": {"r²SCAN+rVV10": 2.69, "rev-vdW-DF2": 2.37, "PBE0-D3(BJ)": 4.42, "r²SCAN": 2.69}}, "definitions": "A cell's energy of solution is that of moving one molecule or atom from the vacuum to the lowest site found in that cell, and is negative where it binds. The gas has to stay whole, with no new covalent bond, though it may bind to a metal's ion, and H₂O, NH₃, HF and H₂ to any cation. The potential relaxed it from dozens of starts in each cell, and r²SCAN+rVV10 from the lowest few of those. A real film also has rare sites that cells so small lack, which could hold the first of a gas more tightly. The gas's vibrations are harmonic, with the film held. One whose force constant is negative or under 0.05 eV/Å² is listed as soft, and is raised to that wherever it's used. The film's strain energy is that of its atoms as they stand, with the gas taken away, minus the relaxed film's. Two of the film's atoms count as bonded up to 0.33 Å beyond their covalent radii's sum, but not a metal to a metal, Si or Ge, nor two cations that only share an edge. A bond is listed as broken or made only if their distance also changes by more than 0.5 Å.", "cells_with_a_value": 3, "median_energy_of_solution_eV": {"r²SCAN+rVV10": -0.26, "rev-vdW-DF2": -0.22, "PBE0-D3(BJ)": -0.24, "r²SCAN": -0.08}, "methods_with_dispersion_agree": {"on_the_sign": true, "spread_eV": 0.04, "as_a_percent_of_r²SCAN+rVV10's": 15}, "r²SCAN+rVV10's_median_with_the_gas's_zero-point_energy_eV": -0.25, "by_cell": {"cell 1": {"energy_above_the_free_gas_eV": {"r²SCAN+rVV10": -0.26, "rev-vdW-DF2": -0.22, "PBE0-D3(BJ)": -0.24, "r²SCAN": -0.07}, "r²SCAN+rVV10": {"zero-point_energy_above_the_free_gas's_eV": 0.01, "gas's_wavenumbers_per_cm": [20, 40, 70], "nearest_contacts_Å": "Ar···O 3.19, Ar···O 3.28, Ar···O 3.36, Ar···O 3.39, Ar···O 3.55, Ar···O 3.77", "gas's_Bader_charge": 0.0, "from_its_centre_to_the_untouched_film's_nearest_atom_Å": 3.15, "film's_largest_move_Å": "O 0.04", "film's_strain_energy_eV": 0.0, "film's_bonds_changed": "none", "film's_atoms_within_4_Å_of_that_centre": "O -2.57 -1.73 0.74; O 1.00 2.95 -1.04; O -1.35 2.22 -2.14; O 1.51 2.54 1.68; O 0.18 -1.32 -3.29; O 1.00 1.56 -3.28; O -1.76 -2.84 -1.92; O -0.14 1.47 3.59; W -3.00 1.62 -1.87"}}, "cell 2": {"energy_above_the_free_gas_eV": {"r²SCAN+rVV10": -0.25, "rev-vdW-DF2": -0.21, "PBE0-D3(BJ)": -0.24, "r²SCAN": -0.08}, "r²SCAN+rVV10": {"zero-point_energy_above_the_free_gas's_eV": 0.01, "gas's_wavenumbers_per_cm": ["soft", 50, 70], "nearest_contacts_Å": "Ar···O 3.26, Ar···O 3.27, Ar···O 3.37, Ar···O 3.39, Ar···O 3.52, Ar···O 3.54", "gas's_Bader_charge": 0.0, "from_its_centre_to_the_untouched_film's_nearest_atom_Å": 3.2, "film's_largest_move_Å": "W 0.47", "film's_strain_energy_eV": 0.0, "film's_bonds_changed": {"made": {"W–O": 1}}, "film's_atoms_within_4_Å_of_that_centre": "O 1.49 -1.62 2.40; O -0.13 1.73 -2.77; O 0.18 -3.01 -1.51; O -0.47 3.35 -0.20; O -2.88 0.92 -1.82; O 0.31 0.80 3.44; O -0.26 -0.97 -3.42; O 2.70 -2.18 -1.42; O 2.70 0.99 2.44; O 2.19 -0.29 -3.06; O 1.51 -3.53 0.82; W 0.83 0.67 -3.82; W 1.90 -0.27 3.48"}}, "cell 3": {"energy_above_the_free_gas_eV": {"r²SCAN+rVV10": -0.28, "rev-vdW-DF2": -0.23, "PBE0-D3(BJ)": -0.26, "r²SCAN": -0.11}, "r²SCAN+rVV10": {"zero-point_energy_above_the_free_gas's_eV": 0.01, "gas's_wavenumbers_per_cm": [30, 50, 70], "nearest_contacts_Å": "Ar···O 3.24, Ar···O 3.30, Ar···W 3.40, Ar···O 3.43, Ar···O 3.46, Ar···O 3.50", "gas's_Bader_charge": 0.01, "from_its_centre_to_the_untouched_film's_nearest_atom_Å": 3.17, "film's_largest_move_Å": "O 0.07", "film's_strain_energy_eV": 0.01, "film's_bonds_changed": "none", "film's_atoms_within_4_Å_of_that_centre": "O 3.09 -0.44 0.85; O 0.39 -0.60 3.22; W 2.08 -0.68 2.61; O -2.34 1.38 2.09; O -2.48 -0.94 -2.21; O -3.35 -0.89 0.46; O -0.79 -3.05 1.62; O 1.85 -2.38 1.89; O 2.36 1.14 2.71; O 0.85 3.63 -0.59; O 0.20 2.64 2.80; O -2.48 -3.08 -0.59"}}}, "notes_on_the_results": {"doubts": ["At cell 2's lowest site, the film has settled 0.06 eV below its first form, even with the gas taken out, so that energy counts from the settled film."]}, "run_times": ["r²SCAN+rVV10 relaxation and vibrations of the free gas, in VASP (1 atoms): 98 s on 16 vCPUs (Intel Xeon).", "single points in r²SCAN+rVV10, then rev-vdW-DF2, then r²SCAN, then PBE0-D3(BJ), in VASP, 11 runs (1 to 109 atoms): 177 to 8,681 s each on 16 vCPUs (AMD EPYC, Intel Xeon).", "r²SCAN+rVV10 relaxation of the film alone, in VASP, 4 runs (108 atoms): 935 to 12,882 s each on 16 vCPUs (AMD EPYC, Intel Xeon).", "the search for sites and paths with the learned potential PET-MAD-S 1.6, 3 runs (109 atoms): 660 to 2,311 s each on 16 vCPUs (AMD EPYC).", "r²SCAN+rVV10 relaxation of the gas at a site, in VASP, 12 runs (109 atoms): 682 to 6,572 s each on 16 vCPUs (AMD EPYC, Intel Xeon).", "r²SCAN+rVV10 search for the saddle at a top, in VASP, 30 runs (109 atoms): 1,068 to 27,489 s each on 16 vCPUs (AMD EPYC, Intel Xeon).", "r²SCAN+rVV10 relaxations from both sides of the highest top, in VASP, 3 runs (109 atoms): 3,142 to 5,612 s each on 16 vCPUs (AMD EPYC, Intel Xeon).", "single points in r²SCAN+rVV10, in VASP, 6 runs (108 atoms): 929 to 2,683 s each on 16 vCPUs (AMD EPYC, Intel Xeon).", "r²SCAN+rVV10 vibrations of the gas in the held film, in VASP, 6 runs (109 atoms): 854 to 1,897 s each on 16 vCPUs (AMD EPYC, Intel Xeon)."]}